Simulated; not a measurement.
{"film": "amorphous In–Zn oxide (In:Zn = 1:3)", "defect": "an oxygen vacancy", "method": "Plane-wave PAW DFT in VASP 6.6.1, with the potentials In_d, Ga_d_GW, Zn, O and H, at 450 eV, in a periodic amorphous cell of about 72 metal atoms, made self-consistent at the one k-point (¼, ¼, ¼). Each run begins with a rough one in PBEsol, which in a charged cell gives a BRMIX warning, as it starts from neutral atoms. Every run is a single point at a structure that r²SCAN relaxed in our DFT code, in a cell that a learned potential had quenched. A defect's structure is a minimum from a search about one site. It needn't be the lowest there, nor its charge the stable one. The cell has one defect for about 100 O, and a uniform background cancels any charge. Its O are matched to the perfect film's by the least movement, which also names any vacant site, and a distance from the defect is from the nearest of that site and its H. r²SCAN and LAK are meta-GGAs, and HSE06 is a screened hybrid. A quadrupole coupling, as NMR sees it, is C_Q = eQV_zz/h, where V_zz is the largest principal value in size of the electric field gradient at the nucleus, with the atoms at rest and no spin. η is that tensor's asymmetry, from 0 to 1, and near 1 the sign of C_Q means little. Q is 2.85783 for ²H, −25.58 for ¹⁷O, 772 for ¹¹⁵In, 107 for ⁷¹Ga and 122 for ⁶⁷Zn, in mb (Pyykkö, Mol. Phys. 116, 1328, 2018), the last good to 8%. The cores are frozen, so their polarisation is left out. The atoms described are any H, any hydroxyl's O, the nearest metal to any H on metal and, where electrons are trapped, the nearby metal or pair of metals whose spheres gain most s electrons in r²SCAN. Beside an H, those must also match the metals that hold the electrons in our DFT code. If that leaves no O or no metal, the most changed one is added, which is that within 4 Å whose 1s level the defect moves most, up or down. In, Ga and Zn count as bonded to O within 2.65, 2.35 and 2.5 Å, and to H within 2.45, 2.2 and 2.25, and H to O within 1.3.", "film's_making": "The film is modelled by 7 cubic, periodic and stoichiometric cells of 153 atoms, with no surface and no hydrogen of their own. A learned potential cooled each from a melt, at 30 K/ps from 1,900 to 700 K, at no pressure. Most compositions were cooled more slowly, but those like this one then tend to crystallise. 3 more of this film's cells were dropped for beginning to crystallise. r²SCAN relaxed the cells to zero pressure, though a cube keeps a shear stress of about 1 GPa, and aged them: it put a vacancy (neutral, and +2) or a proton at each O, or a hydride beside each metal atom, relaxed, undid that and relaxed again, and kept any form that was over 0.04 eV lower with no O–O or metal–metal bond. A wider search can still find lower ones. A sputtered or ALD film isn't made so, and its structure may differ.", "known_errors": "Against PySCF's r²SCAN with all electrons in 11 small molecules, the gradients at In, Ga and Zn were on average 10 to 12% too small with the usual potentials, and 2 to 4% with semicore ones, which free the next s and p shells. With either they were about 4% too small at O, and 3% too large at H. In four cells of amorphous InGaZnO₄, semicore potentials raised In's by 10%, Ga's by 9% and Zn's by 4%. No value here is corrected for that. In five defects' cells with the usual potentials, a cutoff of 600 eV or four k-points moved an element's in r²SCAN by under 1% on average. No larger cell was tried, and no second code has repeated a film.", "lab_check": "Against seven measured couplings of Zn, Ga and O in crystalline oxides and hydroxides, r²SCAN's median miss was 20%, which misses our bar of 15%, LAK's 20% and HSE06's 18%. r²SCAN's were 20 to 26% too small at three Ga, 43% at the one Zn, and up to 17% too large at three O. With semicore potentials, which we tried afterwards, its median miss was 18%. We found none at In or H, or in a film.", "series": "Quadrupole couplings: oxygen vacancies in amorphous In–Zn oxide (In:Zn = 1:3)", "cell": {"name": "cell 5, site 93", "atoms_with_no_defect": "In18 Zn54 O81", "side_Å": 12.4, "film's_density_g/cm³": 6.03}, "charge": "+2", "metals_about_the_vacant_site_in_the_perfect_film": "InZn3", "atoms_within_4_Å_of_the_defect_or_described_below,_by_their_numbers_in_this_cell,_xyz_in_Å": "the vacant site: 0.00 0.00 0.00; Zn 70: 1.07 1.07 -1.60; Zn 34: 1.07 1.37 1.37; O 140: 2.02 -0.63 -1.42; O 139: 0.69 2.46 -0.13; In 0: 1.03 -2.32 -0.53; Zn 21: -2.12 -0.54 1.40; O 86: 1.00 -1.95 1.48; O 110: -0.46 0.84 -2.71; O 98: -2.54 -1.74 0.08; O 128: -0.24 -2.31 -2.19; O 115: 2.79 0.65 1.59; O 104: 0.03 1.73 2.92; Zn 69: 3.49 -0.04 -0.21; O 113: -1.44 -0.55 3.16; Zn 38: -0.13 -0.86 -3.58; In 9: -2.29 1.70 -2.37; Zn 45: -1.94 -2.82 -1.44; O 127: -3.24 0.94 1.83; O 84: -2.64 2.78 -0.63; Zn 41: 0.29 -0.28 3.93", "about_this_form": ["A wider search in r²SCAN has since found a lower form at this site and charge."], "nuclei": [{"nucleus": "¹⁷O of atom 139", "is": "the most changed O within 4 Å", "neighbours_(and_how_many_O_each_metal_has)": "Zn at 1.89 Å (3 O), Zn at 2.07 Å (4 O), In at 2.17 Å (6 O), In at 2.26 Å (5 O)", "from_the_defect_Å": 2.56, "in_the_perfect_film": "Zn at 2.04 Å (4 O), Zn at 2.12 Å (5 O), In at 2.14 Å (6 O), In at 2.17 Å (5 O)", "moved_from_there_Å": 0.76, "in_the_perfect_film_in_r²SCAN": {"C_Q_MHz": 2.49, "η": 0.95}, "C_Q_MHz": {"r²SCAN": -3.25, "LAK": -3.07, "HSE06": -3.41}, "η": {"r²SCAN": 0.45, "LAK": 0.53, "HSE06": 0.42}}, {"nucleus": "⁶⁷Zn of atom 34", "is": "the most changed metal within 4 Å", "neighbours": "O at 1.88, 1.89 and 1.90 Å; nearest metal Zn at 2.74 Å", "from_the_defect_Å": 2.22, "in_the_perfect_film": "O at 1.95, 1.96, 1.99 and 2.04 Å; nearest metal Zn at 2.79 Å", "moved_from_there_Å": 0.31, "in_the_perfect_film_in_r²SCAN": {"C_Q_MHz": 17.2, "η": 0.37}, "C_Q_MHz": {"r²SCAN": 54.0, "LAK": 55.0, "HSE06": 54.9}, "η": {"r²SCAN": 0.11, "LAK": 0.11, "HSE06": 0.12}}], "other_atoms_within_4_Å": {"columns": "the atom (and its neighbours), its distance from the defect in Å, C_Q in MHz in the perfect film in r²SCAN, the same here in r²SCAN, LAK and HSE06, and η here in r²SCAN", "rows": ["Zn 70 (4 O) 2.20 19.9 20.6 21.0 20.9 0.14", "O 140 (InZn3) 2.55 1.30 -2.28 -2.19 -2.33 0.79", "In 0 (4 O, was 5 O) 2.60 -226 -292 -288 -310 0.38", "Zn 21 (3 O, was 4 O) 2.60 17.6 53.4 54.2 54.4 0.38", "O 86 (In2Zn) 2.64 5.43 -4.22 -3.99 -4.47 0.66", "O 110 (InZn2, was InZn3) 2.88 -2.54 -3.87 -3.63 -4.12 0.92", "O 98 (Zn4) 3.08 2.30 3.21 3.05 3.32 0.64", "O 128 (InZn3) 3.19 -3.71 -3.49 -3.36 -3.65 0.13", "O 115 (InZn3) 3.28 2.48 2.61 2.47 2.66 0.64", "O 104 (Zn4) 3.39 -2.76 3.60 3.41 3.76 0.54", "Zn 69 (4 O) 3.49 -22.3 -22.4 -22.7 -23.4 0.93", "O 113 (Zn4) 3.52 2.03 2.52 2.39 2.58 0.67", "Zn 38 (4 O) 3.69 -15.5 -17.7 -18.0 -18.5 0.16", "In 9 (5 O) 3.71 168 163 162 172 0.55", "Zn 45 (4 O) 3.71 -19.7 25.9 26.5 26.3 0.41", "O 127 (Zn4) 3.84 -1.47 -1.34 -1.24 -1.42 0.88", "O 84 (In3Zn) 3.88 1.63 1.65 1.44 1.78 0.11", "Zn 41 (4 O) 3.95 -28.8 28.4 29.0 29.3 0.96"]}, "run_times": ["r²SCAN ground state, with core levels and field gradients, in VASP, 2 runs (152 to 153 atoms): 535 to 571 s each on 16 vCPUs (AMD EPYC).", "LAK ground state, with core levels and field gradients, in VASP (152 atoms): 532 s on 16 vCPUs (AMD EPYC).", "HSE06 ground state, with core levels and field gradients, in VASP (152 atoms): 2,187 s on 16 vCPUs (AMD EPYC)."]}